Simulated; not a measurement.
{"formula": "La2MgPd3P4", "space_group": "P-4m2", "property": "relaxed structure and formation energy", "method": {"name": "r²SCAN", "program": "dft", "known_error": "On compounds other than oxides and halides in our tests, it missed measured formation enthalpies by 0.06 eV per atom and volumes by 1.6% on average. Its competing phases and elements may have used any of our builds. Put on one zero, their energies agreed within 0.13 meV per atom in nine of ten, but about one magnetic run in fifty ended in another state."}, "notes": ["A learned potential took the relaxation's first steps, and DFT finished it. No distortion of lower symmetry was looked for, except any that an order of spins or orbitals brings, so the crystal may be unstable against one.", "The hull is built from a list of measured and predicted phases of these elements, in the same method. Most of those were relaxed by a learned potential and then loosely by DFT, which in a few left the potential's cell as it was.", "In our tests the cohesive energies of 22 transition metals missed by 0.4 eV per atom on average, and a compound carries its elements' errors in proportion.", "The states at the Fermi level are averaged over about 0.1 eV.", "A label such as Pd1 counts that element's sites, in the structure's order.", "Our list of phases has no other structure of this formula, so none was compared."], "values": {"formation_energy_eV_per_atom": -1.064, "energy_above_hull_meV_per_atom": 79, "cohesive_energy_eV_per_atom": 4.61, "band_gap_eV": 0.0, "states_at_fermi_level_per_eV_per_atom": 0.32, "unenhanced_sommerfeld_coefficient_mJ_per_K2_per_mol_of_atoms": 0.75, "density_g_per_cm3": 6.64, "volume_Å3_per_atom": 18.65, "magnetic_order": "none", "dimensions_of_bonding": 3, "is_polar": false, "nearest_neighbours_Å": {"Pd–P": 2.42, "Mg–P": 2.59, "La–P": 3.17}, "neighbours": {"La": "8 P (4 at 3.17 and 4 at 3.30 Å), 7 Pd (4 at 3.31, 1 at 3.40 and 2 at 3.43 Å) and 2 Mg at 3.43 Å", "Mg": "4 P at 2.59 Å, 4 Pd at 3.06 Å and 4 La at 3.43 Å [MgP₄ tetrahedron]", "Pd1": "4 P at 2.59 Å, 4 Mg at 3.06 Å and 4 La at 3.43 Å [PdP₄ tetrahedron]", "Pd2": "5 P (4 at 2.42 and 1 at 2.47 Å) and 5 La (4 at 3.31 and 1 at 3.40 Å) [distorted PdP₅ square pyramid]", "P1 and P2": "4 Pd at 2.42 Å and 4 La at 3.17 Å", "P3": "3 Pd (1 at 2.47 and 2 at 2.59 Å), 2 Mg at 2.59 Å and 4 La at 3.30 Å"}, "shortest_distances_of_other_pairs_Å": {"Pd–Pd": 3.74}, "lowest_mixture_of_other_formulas": [{"formula": "La2Pd4P3", "space_group": "I-4m2", "share_of_atoms": 0.6, "formation_energy_eV_per_atom": -1.188, "structure_is_by_analogy": true}, {"formula": "Mg3P2", "space_group": "Ia-3", "share_of_atoms": 0.167, "formation_energy_eV_per_atom": -0.824, "structure_is_from": "the Materials Project"}, {"formula": "LaP", "space_group": "Fm-3m", "share_of_atoms": 0.133, "formation_energy_eV_per_atom": -1.823, "structure_is_from": "the Materials Project"}, {"formula": "PdP2", "space_group": "C2/c", "share_of_atoms": 0.1, "formation_energy_eV_per_atom": -0.497, "structure_is_from": "the Materials Project"}], "energy_above_that_mixture_meV_per_atom": 79}, "structure": {"cell": {"a": 4.328, "c": 9.955}, "sites": [["La", "2g", 0, 0.5, 0.2667], ["Mg", "1a", 0, 0, 0], ["Pd", "1b", 0.5, 0.5, 0], ["Pd", "2g", 0, 0.5, 0.6079], ["P", "1c", 0.5, 0.5, 0.5], ["P", "1d", 0, 0, 0.5], ["P", "2g", 0, 0.5, 0.8563]], "relaxed_in": "r²SCAN", "before_relaxation": {"source": "a calculated one from the Alexandria database", "space_group": "P-4m2", "cell": {"a": 4.326, "c": 10.024}, "sites": [["La", "2g", 0, 0.5, 0.2661], ["Mg", "1a", 0, 0, 0], ["Pd", "1b", 0.5, 0.5, 0], ["Pd", "2g", 0, 0.5, 0.6096], ["P", "1c", 0.5, 0.5, 0.5], ["P", "1d", 0, 0, 0.5], ["P", "2g", 0, 0.5, 0.8555]]}}, "notes_on_the_results": {"notes": ["Through its 8 P, La shares faces with 4 La and 5 Pd, edges with 4 La, 2 Mg and 2 Pd, and corners with 4 La, 4 Mg and 8 Pd. Through its 4 P, Mg shares edges with 4 La and 4 Pd, and corners with 8 La, 4 Mg (Mg–P–Mg 113°) and 4 Pd. Through its 4 P, Pd1 shares edges with 4 La and 4 Mg, and corners with 8 La and 8 Pd (Pd–P–Pd 113 to 123°). Through its 5 P, Pd2 shares faces with 5 La, edges with 4 Pd, and corners with 4 La, 2 Mg and 6 Pd (Pd–P–Pd 123 to 127°).", "The formation energy is relative to double hcp La, hcp Mg, fcc Pd (ferromagnetic in r²SCAN, unlike the real metal; the moments lower that metal by about 10 meV per Pd atom) and black P (measured enthalpies usually start from red P or else from white P, which lies higher).", "No lower state came from starting with parallel or opposed spins."]}, "run_times": {"relaxation_and_ground_state": ["The learned potential PET-MAD, first guess at the structure, which DFT may not use (10 atoms): 10 s on 4 vCPUs (Intel Xeon).", "r²SCAN single point, 8 runs (10 atoms): from 9 s (192 k-points, light settings) to 25 s (192 k-points, spin-polarised, light settings) on 4 vCPUs (AMD EPYC), summing to 2.2 min.", "r²SCAN single point, 4 runs (20 atoms, spin-polarised, light settings): from 15 s (98 k-points) to 26 s (96 k-points) on 16 vCPUs (AMD EPYC), summing to 75 s.", "r²SCAN relaxation (10 atoms, 196 k-points, 5 steps): 23 s on 4 vCPUs (AMD EPYC).", "r²SCAN single point with band energies (10 atoms, 256 k-points, bands at 126 k-points): 11 s on 16 vCPUs (AMD EPYC).", "Together these used 34 vCPU-minutes."]}}